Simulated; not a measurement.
{"property": "core-level binding energies and their shifts (XPS)", "surface": "Mo(110), with half a layer of O in threefold hollows (2×1)", "species": "BF3 (boron trifluoride), adsorbed whole. Its B is bonded to 1 O of the surface; 1 of its F is bonded to 1 Mo of the surface.", "structure_from": "r²SCAN+rVV10 in our DFT code relaxed it, after a search with a learned potential. It's the lowest structure found in which the adsorbate stays whole, and its reactions, which may lead lower, weren't searched for. In that functional it lies at -0.89 eV from the clean slab and the free adsorbate.", "series": ["Core levels after adsorption of the compounds MF3 on Mo(110), with half a layer of O in threefold hollows (2×1), changing the central atom M", "Core levels after adsorption of BF3 on metals with adsorbed O, changing the metal, with its usual cover of O", "Core levels after adsorption of BF3 on the metals, nitrides and oxides that meet in selective deposition, changing the surface"], "slab": "The slab was cut from the bulk crystal, with 4 atomic layers. The lowest 2 are held at the bulk's places. Here its cell has 64 Mo, 8 O, B and 3 F in all, on 1.12 nm², which makes 0.89 of the added species per nm². The pattern of O is borrowed from W(110).", "definition": "A binding energy is the energy that takes one electron out of that atom's core shell, with the other electrons relaxed and the nuclei held, as in the main line of an X-ray photoelectron spectrum (XPS). It counts from the Fermi level. For a shift from a gas, the clean face's work function is added. A shift is this line less the other, so that a positive one is a higher binding energy. Its initial-state part is the change in the depth of the shell's Kohn–Sham level without a hole, and its final-state part is the rest, which is negative where the hole is better screened. Satellites, multiplets and vibrations are left out.", "method": "Plane-wave PAW DFT in VASP 6.6.1, in r²SCAN, RPBE and PBEsol, all on that one structure, with a cutoff of 450 eV, real-space projectors, Gaussian smearing of 0.15 eV, a Γ-centred 3×3 mesh, and the Coulomb kernel cut off across the vacuum. The PAW files are Mo_sv, O, B and F. Each energy is the difference of two self-consistent total energies, with and without the hole (ΔSCF). The hole is spherical and has no spin, and the rest of the core is frozen. The runs have no spin. The electron goes to the Fermi level. Our own classical correction, for a charge and its mirror image with the calculated dipole, takes out the repulsion of the hole's periodic images. Charges are Bader's, from critic2, and count the hole's own. They're only a rough guide to a shift, since a hole makes its atom's basin swell, and the border between two atoms of one element moves easily. So a species' gain of Bader electrons overstates what the hole draws from the slab, most of all where its atom is bonded to the surface. A bond here is a distance within about 0.4 Å of the sum of two covalent radii.", "scale": "The calculation gives only differences, so each functional is made to match one measured line of each element, which no shift depends on: B 1s at 199.98 eV in BCl3 gas (as given by Beach, 1985); F 1s at 694.31 eV in HF gas (as given by Beach, 1985); Mo 3d5/2 at 227.9 eV from the Fermi level in molybdenum (as given by the X-Ray Data Booklet); O 1s at 539.9 eV in H2O gas (as given by Ozaki et al., 2016).", "known_errors": "Our lab check was on faces of metals, clean and with atoms or small molecules. r²SCAN missed 19 measured shifts of the substrate's own top atoms by 0.07 eV on average, or 20% of their mean size (RPBE by 0.06 eV and PBEsol by 0.06 eV), and by 0.1 at most, and had the right sign in 15 of the 15 of 0.2 eV or more. It missed 34 binding energies by 0.20 eV on average, or 0.05% (RPBE by 0.26 eV and PBEsol by 0.27 eV), and by 0.7 at most. In a change of those from one species or surface to another it missed by 0.29 eV, or 23% of the changes' mean size. That met our own marks. It had no case like this one, with such a species on this sort of substrate, so these values' errors may be larger. On the molecules by which we chose the PAW files, r²SCAN's shifts differed on average from those of all-electron PySCF, whose whole core relaxes, by 0.10 eV for B (3%; 5 molecules; 0.12 eV in the final-state part alone), 0.03 eV for F (3%; 8 molecules; 0.01 eV in the final-state part alone), 0.17 eV for Mo (3%; 4 molecules; 0.04 eV in the final-state part alone) and 0.03 eV for O (2%; 8 molecules; 0.05 eV in the final-state part alone). In tests on Al, Cu or Ru, a line moved by 0.02 eV on average and 0.07 at most with the holes twice as far apart, at the same coverage (6 holes, in PBEsol); by 0.01 eV on average and 0.02 at most with a finer k-mesh (6 holes, in PBEsol); by 0.04 eV on average and 0.14 at most with a cutoff of 600 eV and exact projectors (6 holes, in r²SCAN). At the top of a tall species the holes' distance moved one by 0.11 eV. No thicker slab of a metal was tested. No shift of a surface species from a free molecule was checked against measurements, and such a one also has the error of the face's vacuum level. The lines are for this coverage, and include the field of the species in the other cells. In three PBEsol tests outside metals, a quarter of the coverage moved a line by 0.14 to 0.37 eV, or 14 to 27% of the species' change to the vacuum level. A line also depends on its structure: bonds 0.02 Å shorter moved one molecule's Hf 4f by 0.22 eV.", "substrate": {"about": "Its own lines are of a hole in a supercell of 64 atoms of the bulk crystal, at the slab's calculated lattice. The scales' crystals have lattices of their own, so even a pure metal's line can differ a little from the one that sets its scale.", "binding_energy_eV": {"Mo 3d5/2": {"r²SCAN": 227.9, "RPBE": 227.9, "PBEsol": 227.9}}, "clean_face's_work_function_eV": {"r²SCAN": 5.09, "RPBE": 4.9, "PBEsol": 5.16}, "work_function_with_the_species_in_r²SCAN_eV": 5.77}, "lines": [{"line": "B 1s", "atom": "B1", "which_is": "B in BF3, bonded to 3 F, and to O of the surface", "atoms_like_it_with_itself": 1, "bond_lengths_ang": {"F": [1.34, 1.35, 1.49], "surface O": [1.54]}, "height_over_the_clean_face's_outermost_heavy_atom_ang": 1.5, "binding_energy_eV": {"r²SCAN": 193.68, "RPBE": 193.77, "PBEsol": 193.58}, "shifts": [{"from": "free BF3's B bonded to 3 F", "eV": {"r²SCAN": -4.14, "RPBE": -4.1, "PBEsol": -4.01}, "initial-state_part_in_r²SCAN_eV": -0.8, "final-state_part_in_r²SCAN_eV": -3.34}], "in_r²SCAN": {"bader_charge_without_and_with_the_hole_e": [2.45, 2.26], "species'_gain_of_bader_electrons_with_the_hole": 0.58, "correction_for_the_hole's_images_already_included_eV": -0.08}}, {"line": "F 1s", "atom": "F2", "which_is": "F in BF3, bonded to B, and to Mo of the surface", "atoms_like_it_with_itself": 1, "bond_lengths_ang": {"B": [1.49], "surface Mo": [2.22]}, "height_over_the_clean_face's_outermost_heavy_atom_ang": 1.1, "binding_energy_eV": {"r²SCAN": 685.47, "RPBE": 685.39, "PBEsol": 685.45}, "shifts": [{"from": "free BF3's F bonded to B", "eV": {"r²SCAN": -4.24, "RPBE": -4.33, "PBEsol": -4.18}, "initial-state_part_in_r²SCAN_eV": -0.52, "final-state_part_in_r²SCAN_eV": -3.72}], "in_r²SCAN": {"bader_charge_without_and_with_the_hole_e": [-0.81, -0.06], "species'_gain_of_bader_electrons_with_the_hole": 0.24, "correction_for_the_hole's_images_already_included_eV": -0.05}}, {"line": "F 1s", "atom": "F3", "which_is": "F in BF3, bonded to B", "atoms_like_it_with_itself": 2, "bond_lengths_ang": {"B": [1.34]}, "height_over_the_clean_face's_outermost_heavy_atom_ang": 2.3, "binding_energy_eV": {"r²SCAN": 685.74, "RPBE": 685.74, "PBEsol": 685.73}, "shifts": [{"from": "free BF3's F bonded to B", "eV": {"r²SCAN": -3.97, "RPBE": -3.98, "PBEsol": -3.9}, "initial-state_part_in_r²SCAN_eV": -1.7, "final-state_part_in_r²SCAN_eV": -2.27}], "in_r²SCAN": {"bader_charge_without_and_with_the_hole_e": [-0.83, -0.01], "species'_gain_of_bader_electrons_with_the_hole": 0.19, "correction_for_the_hole's_images_already_included_eV": -0.19}}, {"line": "Mo 3d5/2", "atom": "Mo4", "which_is": "surface Mo bonded to O and 10 Mo, and to F of the species", "atoms_like_it_with_itself": 1, "bond_lengths_ang": {"O": [2.21], "Mo": "2.55 to 3.25", "species F": [2.22]}, "height_over_the_clean_face's_outermost_heavy_atom_ang": -1.1, "binding_energy_eV": {"r²SCAN": 228.11, "RPBE": 228.06, "PBEsol": 228.07}, "shifts": [{"from": "the substrate's own line", "eV": {"r²SCAN": 0.21, "RPBE": 0.17, "PBEsol": 0.18}, "initial-state_part_in_r²SCAN_eV": 0.36, "final-state_part_in_r²SCAN_eV": -0.15}], "in_r²SCAN": {"bader_charge_without_and_with_the_hole_e": [0.43, 0.0], "correction_for_the_hole's_images_already_included_eV": 0.0}}, {"line": "O 1s", "atom": "O5", "which_is": "surface O bonded to 3 Mo, and to B of the species", "atoms_like_it_with_itself": 1, "bond_lengths_ang": {"Mo": [2.08, 2.09, 2.21], "species B": [1.54]}, "height_over_the_clean_face's_outermost_heavy_atom_ang": 0.1, "binding_energy_eV": {"r²SCAN": 531.18, "RPBE": 531.19, "PBEsol": 531.41}, "in_r²SCAN": {"bader_charge_without_and_with_the_hole_e": [-1.31, -0.86], "correction_for_the_hole's_images_already_included_eV": -0.01}}], "agreement_of_the_functionals": {"shifts_whose_sign_they_agree_on": 4, "shifts_whose_sign_they_disagree_on": 0, "their_mean_span": "0.10 eV, or 3% of the shifts' mean size"}, "clean_face's_top_atoms'_binding_energies_in_r²SCAN_eV": ["O bonded to 3 Mo, 0.0 Å deep: 530.12", "Mo bonded to 2 O and 10 Mo, 1.1 Å deep: 228.29", "Mo bonded to O and 10 Mo, 1.2 Å deep: 228.05", "Mo bonded to 14 Mo, 3.4 Å deep: 228.01"], "structure": {"about": "In Å, with z along the outward normal. The atoms with lines are numbered, and the rest of the species and the slab's nearest atoms follow.", "cell_ang": [[10.891, 0.0, 0.0], [-3.63, 10.268, 0.0], [0.0, 0.0, 21.0]], "atoms": ["B1 0.00 0.00 0.00", "F2 -1.02 -1.00 -0.43", "F3 0.94 -0.57 0.77", "Mo4 -1.00 -0.63 -2.62", "O5 0.57 0.33 -1.39", "F -0.65 1.06 0.52", "Mo 1.01 1.92 -2.64", "Mo 1.91 -0.67 -2.63", "Mo -3.55 -0.68 -2.64", "Mo -1.75 -1.91 -4.88", "Mo -0.03 -3.17 -2.71", "O -0.42 2.86 -1.54", "Mo -1.85 1.99 -2.70", "O 1.37 -2.30 -1.53", "Mo 0.07 0.65 -4.83", "Mo -2.65 0.65 -4.89", "Mo -2.64 -3.26 -2.64", "Mo 0.97 -1.90 -4.83", "O -4.07 -2.31 -1.53"]}, "run_times": ["the ground state of a slab in VASP, in PBEsol and then RPBE and then r²SCAN (76 atoms): 4,488 s on 16 vCPUs (Intel Xeon).", "a core hole of a slab in VASP, in PBEsol and then RPBE and then r²SCAN, 5 runs (76 atoms): 2,482 to 3,058 s each on 16 vCPUs (AMD EPYC, Intel Xeon)."]}